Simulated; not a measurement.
{"formula": "CaMg2Sb2", "space_group": "P-3m1", "property": "dielectric response", "method": {"name": "r²SCAN perturbation theory for the field, and r²SCAN+rVV10 finite displacements for the vibrations, at 0 K", "program": "dft", "known_error": "In our tests against measurements, in r²SCAN, electronic permittivities of main-group and closed-shell compounds were typically 4% too high (65 crystals), and static ones under 20 were 4% off (85, mostly measured at room temperature)."}, "notes": ["In our tests on crystals that have gaps under 1.5 eV and no Pb or Bi, the electronic permittivity was up to 40% off.", "The indices and the reflectance, at normal incidence, hold well below the gap and above the vibrations, and the polarisability is by Clausius and Mossotti's relation. A single permittivity is a mean over directions, and the single index and the reflectance follow from the mean electronic permittivity. The principal indices are listed lowest first, and the birefringence is their spread.", "Tensors have x along a and y in the plane of a and b, and a Born tensor is that of the atom at its site's listed position, with a row for each direction of the field.", "The listed frequencies are harmonic, at Γ and transverse, with each degenerate set given once. Stability away from Γ wasn't calculated.", "The values leave out spin–orbit coupling.", "The remaining notes are on the crystal's structure and ground state.", "Without spin–orbit coupling, a narrow gap in r²SCAN+rVV10 of a compound of Sb, Te, Hg or Tl can be too wide as well as too narrow.", "With spin–orbit coupling a gap in r²SCAN+rVV10 is usually too narrow, so it needn't be nearer the real one than the gap without."], "values": {"static_permittivity": 14.6, "electronic_permittivity": 8.9, "ionic_permittivity": 5.72, "refractive_index": 2.98, "principal_refractive_indices": [2.963, 2.963, 3.026], "birefringence": 0.063, "reflectance_below_the_gap": 0.248, "electronic_polarisability_Å3_per_formula_unit": 24.4, "static_permittivity_tensor": [[14.0, 0, 0], [0, 14.0, 0], [0, 0, 15.8]], "electronic_permittivity_tensor": [[8.78, 0, 0], [0, 8.78, 0], [0, 0, 9.16]], "born_charges_e": [{"site": "Ca", "mean": 2.46, "tensor": [[2.37, 0, 0], [0, 2.37, 0], [0, 0, 2.65]]}, {"site": "Mg", "mean": 1.76, "tensor": [[1.79, 0, 0], [0, 1.79, 0], [0, 0, 1.69]]}, {"site": "Sb", "mean": -2.99, "tensor": [[-2.98, 0, 0], [0, -2.98, 0], [0, 0, -3.01]]}], "infrared_active_frequencies_cm-1": [143, 162, 228, 252], "permittivity_that_each_adds": [1.69, 2.05, 1.8, 0.17], "other_optical_frequencies_cm-1": [81, 124, 221, 245], "highest_polar_longitudinal_frequency_cm-1": 265}, "structure": {"cell": {"a": 4.648, "c": 7.523}, "sites": [["Ca", "1a", 0, 0, 0], ["Mg", "2d", "1/3", "2/3", 0.3687], ["Sb", "2d", "1/3", "2/3", 0.7549]], "relaxed_in": "r²SCAN+rVV10", "starting_structure": "a measured one from the Crystallography Open Database"}, "ground_state": {"method": "r²SCAN+rVV10", "program": "dft", "energy_above_hull_meV_per_atom": 0, "magnetic_order": "none"}, "notes_on_the_results": {"notes": ["Of the 5.72 that the ions add to the mean permittivity, 2.05 comes from the vibration at 162 cm⁻¹ (kinetic energy 67% Ca, 23% Sb and 10% Mg), 1.80 from that at 228 cm⁻¹ (83% Mg and 17% Sb) and 1.69 from that at 143 cm⁻¹ (88% Ca). The polar vibrations' mean frequency, weighted by what each adds and taken over inverse squares, is 170 cm⁻¹.", "The lowest optical vibration's kinetic energy is 89% Sb and 11% Mg, and the highest one's 75% Mg and 21% Ca.", "The structure's symmetry forbids piezoelectricity."]}, "run_times": {"this_property": ["r²SCAN+rVV10 finite-difference Γ-point phonons with their ground state (5 atoms, 144 k-points): 37 s on 16 vCPUs (AMD EPYC).", "r²SCAN DFPT permittivity and Born charges with their ground state (5 atoms, 144 k-points, 600-point k-mesh for the field's response in a reduced basis): 2.6 min on 4 vCPUs (AMD EPYC).", "Together these used 20 vCPU-minutes."]}}